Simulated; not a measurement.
{"formula": "Ca2La3Pd4", "space_group": "P2_1/c", "property": "Bader charges", "method": {"name": "r²SCAN, with Bader's analysis of the density", "program": "our DFT code", "known_error": "In our tests on over 100 crystals, our DFT code's and VASP's mean charges of an element differed by 0.01 e in the median, and by about 0.3 e at most, in perchlorates, where our DFT code's match a calculation with all the electrons."}, "notes": ["Sites are numbered by element in the order of the structure's list, and are given only where an element's atoms differ by 0.05 e or more.", "A Bader charge is not an oxidation state: in a salt it's usually smaller, and in an alloy it also counts how the atoms share the space.", "Our own script averages the atoms' charges, and gives any maximum of the density on a bond between two like atoms of a non-metal or metalloid to those atoms.", "Electrons between the atoms, as in an electride, count as an atom's unless the density has a maximum there."], "values": {"mean_charges_e": {"Ca": 1.35, "La": 1.27, "Pd": -1.63}, "charges_of_unlike_sites_e": {"La1": 1.23, "La2": 1.29, "Pd1": -1.56, "Pd2": -1.7}, "mean_basin_volumes_Å3": {"Ca": 16.3, "La": 23.9, "Pd": 33.2}}, "structure": {"cell": {"a": 8.042, "b": 7.951, "c": 7.846, "beta": 108.98}, "sites": [["Ca", "4e", 0.3048, 0.1805, 0.4166], ["La", "2a", 0, 0, 0], ["La", "4e", 0.2648, 0.6634, 0.2463], ["Pd", "4e", 0.0043, 0.6256, 0.8748], ["Pd", "4e", 0.408, 0.5346, 0.6279]], "relaxed_in": "r²SCAN", "starting_structure": "a calculated one from the Alexandria database"}, "ground_state": {"method": "r²SCAN", "program": "our DFT code", "energy_above_hull_meV_per_atom": 29, "magnetic_order": "none"}, "run_times": {"this_property": ["Our DFT code, r²SCAN single point with Bader charges (18 atoms, 192 k-points): 45 s on 16 vCPUs (Intel Xeon)."]}}